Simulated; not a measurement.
{"formula": "Ti2Ni3Zn2", "space_group": "R-3m", "property": "relaxed structure and formation energy", "method": {"name": "r²SCAN", "program": "dft", "known_error": "On magnetic metals in our tests, it missed measured formation enthalpies by 0.08 eV per atom and volumes by 2% on average. Its competing phases and elements may have used any of our builds. Put on one zero, their energies agreed within 0.13 meV per atom in nine of ten, but about one magnetic run in fifty ended in another state."}, "notes": ["A learned potential took the relaxation's first steps, and DFT finished it. No distortion of lower symmetry was looked for, except any that an order of spins or orbitals brings, so the crystal may be unstable against one.", "The hull is built from a list of measured and predicted phases of these elements, in the same method. Most of those were relaxed by a learned potential and then loosely by DFT, which in a few left the potential's cell as it was.", "In our tests the cohesive energies of 22 transition metals missed by 0.4 eV per atom on average, and a compound carries its elements' errors in proportion.", "The states at the Fermi level are averaged over about 0.1 eV.", "A label such as Ni1 counts that element's sites, in the structure's order.", "The formation energy is relative to ω-Ti (lower in r²SCAN than its usual form), ferromagnetic fcc Ni and hcp Zn.", "Our list of phases has no other structure of this formula, so none was compared."], "caution": "Some of these results are doubtful; see the notes after them.", "values": {"formation_energy_eV_per_atom": -0.352, "energy_above_hull_meV_per_atom": 46, "cohesive_energy_eV_per_atom": 4.11, "band_gap_eV": 0.0, "states_at_fermi_level_per_eV_per_atom": 0.51, "unenhanced_sommerfeld_coefficient_mJ_per_K2_per_mol_of_atoms": 1.2, "density_g_per_cm3": 7.14, "volume_Å3_per_atom": 13.38, "magnetic_order": "ferromagnetic", "kind_of_order_is_decided_in_this_method": true, "net_moment_μB_per_formula_unit": 0.67, "dimensions_of_bonding": 3, "is_polar": false, "nearest_neighbours_Å": {"Ni–Zn": 2.4, "Ti–Ni": 2.41}, "neighbours": {"Ti": "7 Ni (1 at 2.41, 3 at 2.42 and 3 at 2.63 Å) and 3 Zn at 2.80 Å", "Ni1": "2 Zn at 2.48 Å, 6 Ti at 2.63 Å and 6 Ni at 2.76 Å", "Ni2": "4 Zn (1 at 2.40 and 3 at 2.66 Å), 4 Ti (1 at 2.41 and 3 at 2.42 Å) and 3 Ni at 2.76 Å", "Zn": "5 Ni (1 at 2.40, 1 at 2.48 and 3 at 2.66 Å), 3 Zn at 2.72 Å and 3 Ti at 2.80 Å"}, "shortest_distances_of_other_pairs_Å": {"Ti–Ti": 3.2}, "lowest_mixture_of_other_formulas": [{"formula": "TiNi2Zn", "space_group": "Fm-3m", "share_of_atoms": 0.571, "formation_energy_eV_per_atom": -0.41, "structure_is_from": "the Materials Project"}, {"formula": "TiNiZn", "space_group": "Cmcm", "share_of_atoms": 0.429, "formation_energy_eV_per_atom": -0.384, "structure_is_from": "Alexandria"}], "energy_above_that_mixture_meV_per_atom": 46}, "structure": {"cell": {"a": 4.165, "c": 18.704}, "sites": [["Ti", "6c", 0, 0, 0.3898], ["Ni", "3a", 0, 0, 0], ["Ni", "6c", 0, 0, 0.2611], ["Zn", "6c", 0, 0, 0.1328]], "relaxed_in": "r²SCAN", "before_relaxation": {"source": "a calculated one from the Alexandria database", "space_group": "R-3m", "cell": {"a": 4.21, "c": 18.922}, "sites": [["Ti", "6c", 0, 0, 0.3893], ["Ni", "3a", 0, 0, 0], ["Ni", "6c", 0, 0, 0.2612], ["Zn", "6c", 0, 0, 0.1324]]}}, "notes_on_the_results": {"notes": ["DFT often gives a metal weak moments that the real one lacks, so this one's may not be real."]}, "run_times": {"relaxation_and_ground_state": ["The learned potential PET-OMat, first guess at the structure, which DFT may not use (7 atoms): 9 s on 4 vCPUs (AMD EPYC).", "r²SCAN single point, 6 runs: from 6 s (7 atoms, 392 k-points, light settings) to 16 s (14 atoms, 196 k-points, spin-polarised, light settings) on 4 vCPUs (AMD EPYC), summing to 66 s.", "r²SCAN single point, 8 runs (spin-polarised): from 12 s (7 atoms, 1,323 k-points) to 72 s (28 atoms, 400 k-points) on 16 vCPUs (AMD EPYC), summing to 4.2 min.", "r²SCAN relaxation (7 atoms, 392 k-points, spin-polarised, 6 steps): 7 s on 16 vCPUs (AMD EPYC).", "r²SCAN single point (14 atoms, 196 k-points, spin-polarised, light settings): 45 s on 16 vCPUs (AMD EPYC).", "r²SCAN single point with band energies (7 atoms, 1,600 k-points, bands at 264 k-points, spin-polarised): 17 s on 16 vCPUs (AMD EPYC).", "Together these used 90 vCPU-minutes."]}}